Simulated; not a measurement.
{"formula": "MnTi3V2(PO4)6", "space_group": "R3", "property": "band gap", "method": {"name": "HSE06, without phonons or spin–orbit coupling", "program": "dft", "known_error": "In our tests on 44 magnetic insulators of 3d metals, HSE06 missed the measured gap, mostly an edge of absorption, by 0.7 eV on average, and was usually too wide."}, "notes": ["The least direct gap is taken within one spin.", "HSE06 can hold up moments and open a false gap in a compound that is really a metal, as many with one d electron or a mixed valence are.", "Coordinates of k are in the reciprocal axes of the conventional cell.", "The remaining notes are on the crystal's structure and ground state.", "r²SCAN+U can choose the wrong magnetic order, or give one to a crystal that really has none."], "caution": "The crystal's structure or ground state is in some doubt; see the notes after the results.", "values": {"band_gap_eV": 1.66, "gap_type": "indirect, but nearly direct", "valence_top_at": "zone-boundary point k = (0, 0.5, 1)", "conduction_bottom_at": "Γ", "least_direct_gap_eV": 1.67, "least_direct_gap_at": "Γ", "sizes_of_the_largest_moments_within_atomic_spheres_μB": {"Mn": 4.14, "V": 2.33}}, "structure": {"cell": {"a": 8.615, "c": 20.66}, "sites": [["Mn", "3a", 0, 0, -0.0012], ["Ti", "3a", 0, 0, 0.2091], ["Ti", "3a", 0, 0, 0.5015], ["Ti", "3a", 0, 0, 0.7125], ["V", "3a", 0, 0, 0.357], ["V", "3a", 0, 0, 0.8561], ["P", "9b", 0.0355, 0.3679, 0.7703], ["P", "9b", 0.0438, 0.6725, 0.2717], ["O", "9b", 0.0028, 0.1892, 0.163], ["O", "9b", -0.001, 0.8083, 0.6666], ["O", "9b", 0.0206, 0.1819, 0.78], ["O", "9b", 0.0181, 0.8375, 0.279], ["O", "9b", 0.1185, 0.4544, 0.7079], ["O", "9b", 0.1624, 0.6963, 0.5918], ["O", "9b", 0.1687, 0.7034, 0.2143], ["O", "9b", 0.1608, 0.4928, 0.1032]], "relaxed_in": "r²SCAN+U (U = 1.7 eV on Mn, 1.4 eV on Ti and 1 eV on V)", "starting_structure": "a calculated one from the Materials Project"}, "ground_state": {"method": "r²SCAN+U", "program": "dft", "energy_above_hull_meV_per_atom": 28, "band_gap_eV": 0.83, "magnetic_order": "ferrimagnetic", "kind_of_order_is_decided_in_this_method": false}, "notes_on_the_results": {"notes": ["Both edges belong to the majority spin.", "The remaining notes are on the crystal's structure and ground state.", "The magnetic order is undecided, since the lowest states are too close to rank with confidence.", "The gap depends on the order: in r²SCAN+U and on the same k-points, another state, with opposed spins and no net moment, has a gap that is 0.05 eV wider."]}, "run_times": {"this_property": ["HSE06 single point with band energies (36 atoms, 16 k-points, bands at 2 k-points, spin-polarised): 2.1 min on 16 vCPUs (AMD EPYC)."]}}